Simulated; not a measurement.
{"material": "amorphous Sb₁₉As₉Se₇₂", "nominal_atomic_percent": {"As": 9.0, "Sb": 19.0, "Se": 72.0}, "how_its_cells_were_made": "A learned potential (a NEP) cooled 6 melts of about 100 atoms (starting temperature 1200 K) at 0.7 K/ps, under 0.3 GPa, and another, PET-MAD, annealed them. VASP, in r²SCAN+rVV10 without spin, then relaxed each glass's atoms and volume at 0 K. The melts were cooled under a load, which was chosen to bring six trial glasses near their measured densities. So fast a quench leaves more disorder than a real glass has, and the composition may really crystallise or unmix.", "cells": 6, "density": {"method": "The volume that VASP's r²SCAN+rVV10 gave after the learned potential's quench.", "known_error": "It was about 4% under the measured density in 32 chalcogenide glasses and films.", "g_per_cm3": 4.79}, "thermal_conductivity": {"method": "Calculated by the harmonic theory of Allen and Feldman, in r²SCAN+rVV10 without spin, by our plane-wave PAW DFT code. That relaxed each cell's atoms again at its volume, to 0.003 eV/Å, and found its force constants by perturbation theory, at 300 eV and Γ. They were interpolated to 4×4×4 wavevectors, with the long-ranged forces of the Born charges. Those forces are left out in cells 1, 2, 4 and 5, where the filled and empty levels at that k-point, which may be a defect's, lie within 0.5 eV, and the levels there are smeared by 0.05 eV. A mode's diffusivity sums its couplings to the others by the heat flux, and we gave that sum's delta function a Gaussian's standard deviation of 0.33 to 0.36 meV, which is four spacings of the lower half of the modes. The modes have Bose–Einstein statistics, and the structure is frozen at every temperature. Anharmonicity, the long free paths of sound waves, any electrons' heat and a film's interfaces are left out.", "known_error": "It usually reads low, and it failed its check on changes. For about 35 chalcogenide glasses and films at room temperature, it gave a median of about 0.75 of the measured value, and 0.6 to 1.15 for eight in ten. Most bulk selenides read about 0.7, as did Ge₂Sb₂Te₅, the best-measured film, while one laboratory's films and two Te-rich glasses mostly read high. It followed the changes among bulk Ge–Ga–Se glasses, but among like tellurides it did worse than assuming none. Other temperatures are unchecked, and many such glasses soften or crystallise below 600 K.", "numerical_tests": "In tests on about ten chalcogenide cells, another k-point moved the value at 300 K by up to 4%, and the recommended 500 eV by about 1% at most. Leaving out the Born charges' forces lowered it by 2 to 6%. VASP's force constants, with our own sum, gave 7% more in one cell. Twice the atoms moved GeSe₂'s by −1 ± 3%.", "cautions": ["Some of these results are doubtful; see the notes after them."], "at_300_k_w_per_m_k": 0.148, "its_standard_error_over_the_cells": 0.002, "by_cell_at_300_k_w_per_m_k": {"1": 0.154, "2": 0.139, "3": 0.144, "4": 0.146, "5": 0.154, "6": 0.149}, "thermal_diffusivity_at_300_k_mm2_per_s": 0.112, "by_temperature_w_per_m_k": {"100 K": 0.136, "150 K": 0.143, "200 K": 0.146, "250 K": 0.147, "300 K": 0.148, "400 K": 0.149, "500 K": 0.149, "600 K": 0.149}, "notes_on_the_results": {"cautions": ["In cell 1, some interpolated modes away from Γ are imaginary, and are left out."]}}, "minimum_thermal_conductivity": {"method": "Cahill and Pohl's formula, for comparison, with the speeds of sound from Voigt's averages of VASP's r²SCAN+rVV10 elastic constants. For those a learned potential proposed how the ions follow a strain.", "known_error": "It reads high. For about 35 chalcogenides, the value at 300 K was a median 1.3 times the measured one, and 1.1 to 2.1 for eight in ten. Such cells' Young's moduli average about 14% under the measured ones, so the speeds are probably a little low.", "longitudinal_and_transverse_speeds_km_per_s": [2.19, 1.18], "at_300_k_w_per_m_k": 0.26, "at_high_temperature_w_per_m_k": 0.26}, "thermodynamics": {"method": "Our harmonic sums over the same r²SCAN+rVV10 modes of our DFT code, at constant volume.", "known_error": "They weren't checked against measurements. They leave out anharmonicity, expansion, the glass transition and the configurational entropy.", "heat_capacity_j_per_g_k": {"100 K": 0.214, "150 K": 0.248, "200 K": 0.263, "250 K": 0.271, "300 K": 0.276, "400 K": 0.281, "500 K": 0.283, "600 K": 0.285}, "vibrational_entropy_at_300_k_j_per_k_and_mole_of_atoms": 44.3, "zero_point_energy_mev_per_atom": 23.3}, "vibrations": {"method": "Our sums over the same harmonic r²SCAN+rVV10 modes and Allen–Feldman diffusivities of our DFT code, with the cells pooled. A participation ratio is 1 where all atoms share a mode's energy equally.", "known_error": "They weren't checked against measurements. In four cells of various glasses, VASP's wavenumbers agreed within about 5 cm⁻¹ (root mean square). So small a cell describes the lowest band poorly, and overstates a localised mode's participation ratio.", "columns": ["per cent of the modes", "their mean diffusivity in mm²/s", "per cent of the conductivity at 300 K", "their mean participation ratio at Γ", "per cent of the infrared intensity at Γ, by the Born charges of cells 3 and 6"], "by_wavenumber_per_cm": {"0 to 20": [3.0, 0.435, 12.1, 0.43, 0.3], "20 to 40": [10.3, 0.263, 25.1, 0.49, 1.3], "40 to 60": [12.4, 0.191, 22.0, 0.49, 2.7], "60 to 80": [12.1, 0.142, 15.8, 0.46, 5.4], "80 to 100": [10.8, 0.105, 10.4, 0.4, 7.7], "100 to 120": [8.6, 0.07, 5.5, 0.32, 6.8], "120 to 140": [4.7, 0.033, 1.4, 0.16, 4.6], "140 to 160": [2.9, 0.031, 0.8, 0.1, 9.5], "160 to 180": [4.4, 0.03, 1.2, 0.12, 15.1], "180 to 200": [6.7, 0.036, 2.1, 0.17, 20.5], "200 to 220": [7.5, 0.031, 2.0, 0.18, 10.0], "220 to 240": [5.6, 0.017, 0.8, 0.11, 7.4], "240 to 260": [5.8, 0.011, 0.5, 0.08, 5.3], "260 to 280": [4.7, 0.007, 0.3, 0.06, 2.5], "280 to 300": [0.4, 0.001, 0.0, 0.03, 0.6], "300 to 320": [0.1, 0.001, 0.0, 0.02, 0.4]}}, "run_times": ["r²SCAN+rVV10 relaxation, perturbation theory and Allen–Feldman sums in our DFT code, 4 runs (100 atoms): 1,012 to 1,213 s each on 16 vCPUs (AMD EPYC).", "r²SCAN+rVV10 relaxation, perturbation theory with a field and Allen–Feldman sums in our DFT code, 2 runs (100 atoms): 1,002 to 1,299 s each on 16 vCPUs (AMD EPYC)."]}